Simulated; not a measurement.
{"material": "PtTe₂ on MoS₂", "family": "stacked monolayers of transition-metal dichalcogenides", "design": {"first": "MoS2", "second": "PtTe2"}, "what": "The band offsets of one monolayer on another. The barrier for an electron is the second sheet's conduction edge less the first's, and for a hole the first's valence edge less the second's. Where a sheet's two faces are of different elements, the one named last faces the other sheet. A polar sheet's free structure may be given either way up. No sheet's stability was tested. Structures are Cartesian, in Å.", "method": "Each free sheet is relaxed in r²SCAN+rVV10 within its structure type, after a rough relaxation in PBEsol. Its band edges against the vacuum are HSE06's, with r²SCAN's shift by spin–orbit coupling. A slightly strained common cell, relaxed in r²SCAN+rVV10, adds the dipole that joining makes. It stands for a twisted or incommensurate stack, on which the spacing and binding depend. The sheets' mixing of states and screening of each other are left out, as are excitons, and an alloy is one ordered cell. All is in VASP, without spin polarisation.", "check_against_measurements": {"summary": "Five measured barriers for electrons, all between dichalcogenides of Mo, W or Pt, were missed by 0.07 eV on average, and the difference between two that share a sheet by 0.13 eV, against 0.29 for predicting no change. Three are differences of excitons' energies that neglect their binding, so are probably too small (Baranowski 2017, Catanzaro 2023, Zhao 2024), one is converted from a valence offset (Li 2021, with Goryca 2019's gaps), and the only one from tunnelling spectra was missed by 0.26 eV (Zhang 2025). No polar sheet, no sheet of Zr, Hf or Pd, and no gap or binding energy was checked.", "properties": {"barrier for electrons": {"bar": "missed, with only five measured junctions and four independent changes, where it asks for six of each (their error in a change was 0.13 eV, against 0.29 for predicting none)", "least_change_taken_as_resolved": "0.3 eV"}}, "failed": {"barrier for holes": "an error in a change of 1.12 eV, against a bar of 0.35 and 1.07 for predicting no change, mostly through three doubtful measurements among nine"}}, "caution": "Some of these results are doubtful; see the notes after them.", "first": {"name": "MoS2", "formula": "MoS2", "structure_type": "trigonal prisms, like MoS₂", "edges_against_the_facing_vacuum_eV": {"r2SCAN": {"valence": -6.111, "conduction": -4.344}, "HSE06": {"valence": -6.361, "conduction": -4.207}, "HSE06_with_spin_orbit_shift": {"valence": -6.286, "conduction": -4.212}}, "edges_in_this_cell's_zone": ["K", "K"], "gap_eV": 2.074, "least_direct_gap_eV": 2.074, "vacuum_rise_from_far_to_facing_side_eV": 0.0, "before_relaxing": {"symbols": ["S", "Mo", "S"], "cell": [[3.1571, 0.0, 0.0], [-1.57855, 2.734129, 0.0], [0.0, 0.0, 17.153204]], "positions": [[-0.0, 1.822753, 7.0], [0.0, 0.0, 8.576602], [-0.0, 1.822753, 10.153204]]}, "relaxed": {"symbols": ["S", "Mo", "S"], "cell": [[3.174149, 0.0, 0.0], [-1.587075, 2.748894, 0.0], [0.0, 0.0, 17.111484]], "positions": [[-0.0, 1.832596, 7.0], [-0.0, 0.0, 8.555742], [-0.0, 1.832596, 10.111484]]}}, "second": {"name": "PtTe2", "formula": "PtTe2", "structure_type": "octahedra, like CdI₂", "edges_against_the_facing_vacuum_eV": {"r2SCAN": {"valence": -4.886, "conduction": -4.085}, "HSE06": {"valence": -4.987, "conduction": -3.945}, "HSE06_with_spin_orbit_shift": {"valence": -4.587, "conduction": -3.94}}, "edges_in_this_cell's_zone": ["Γ", "0.79 Å⁻¹ from Γ"], "gap_eV": 0.646, "least_direct_gap_eV": 1.376, "vacuum_rise_from_far_to_facing_side_eV": 0.0, "before_relaxing": {"symbols": ["Te", "Pt", "Te"], "cell": [[3.9182, 0.0, 0.0], [-1.9591, 3.393261, 0.0], [0.0, 0.0, 17.092035]], "positions": [[0.0, 2.262174, 7.0], [0.0, 0.0, 8.546017], [1.9591, 1.131087, 10.092035]]}, "relaxed": {"symbols": ["Te", "Pt", "Te"], "cell": [[3.96068, 0.0, 0.0], [-1.98034, 3.43005, 0.0], [0.0, 0.0, 16.809308]], "positions": [[-0.0, 2.2867, 7.0], [-0.0, 0.0, 8.404654], [1.98034, 1.14335, 9.809308]]}}, "alignment": "type II, with electrons in MoS₂ and holes in PtTe₂, 0.47 eV apart", "barriers_from_first_into_second_eV": {"electron": 0.175, "hole": -1.603}, "stack": {"principal_strains": [[-0.0042, -0.0042], [0.0042, 0.0042]], "spacing_A": 3.549, "rigid_binding_meV_per_A2": 16.13, "rise_of_second_sheet_by_the_dipole_eV": -0.096, "before_relaxing": {"symbols": ["S", "Mo", "S", "S", "Mo", "S", "S", "Mo", "S", "S", "Mo", "S", "S", "Mo", "S", "S", "Mo", "S", "S", "Mo", "S", "S", "Mo", "S", "S", "Mo", "S", "S", "Mo", "S", "S", "Mo", "S", "S", "Mo", "S", "S", "Mo", "S", "S", "Mo", "S", "S", "Mo", "S", "S", "Mo", "S", "S", "Mo", "S", "S", "Mo", "S", "S", "Mo", "S", "Te", "Pt", "Te", "Te", "Pt", "Te", "Te", "Pt", "Te", "Te", "Pt", "Te", "Te", "Pt", "Te", "Te", "Pt", "Te", "Te", "Pt", "Te", "Te", "Pt", "Te", "Te", "Pt", "Te", "Te", "Pt", "Te", "Te", "Pt", "Te", "Te", "Pt", "Te"], "cell": [[13.778119, 0.0, 0.0], [6.889061, 11.9322, 0.0], [0.0, 0.0, 23.412792]], "positions": [[12.327791, 3.34939, 7.0], [14.140701, 3.140053, 8.555742], [12.327791, 3.34939, 10.111484], [9.427134, 2.093369, 7.0], [11.240045, 1.884032, 8.555742], [9.427134, 2.093369, 10.111484], [6.526477, 0.837348, 7.0], [8.339388, 0.628011, 8.555742], [6.526477, 0.837348, 10.111484], [15.59103, 7.745464, 7.0], [17.403941, 7.536127, 8.555742], [15.59103, 7.745464, 10.111484], [12.690374, 6.489443, 7.0], [14.503284, 6.280105, 8.555742], [12.690374, 6.489443, 10.111484], [9.789717, 5.233422, 7.0], [11.602627, 5.024084, 8.555742], [9.789717, 5.233422, 10.111484], [6.88906, 3.9774, 7.0], [8.70197, 3.768063, 8.555742], [6.88906, 3.9774, 10.111484], [3.988403, 2.721379, 7.0], [5.801314, 2.512042, 8.555742], [3.988403, 2.721379, 10.111484], [1.087746, 1.465358, 7.0], [2.900657, 1.256021, 8.555742], [1.087746, 1.465358, 10.111484], [11.965209, 0.209337, 7.0], [0.0, 0.0, 8.555742], [11.965209, 0.209337, 10.111484], [15.953613, 10.885516, 7.0], [17.766523, 10.676179, 8.555742], [15.953613, 10.885516, 10.111484], [13.052956, 9.629495, 7.0], [14.865866, 9.420158, 8.555742], [13.052956, 9.629495, 10.111484], [10.152299, 8.373474, 7.0], [11.96521, 8.164137, 8.555742], [10.152299, 8.373474, 10.111484], [7.251642, 7.117453, 7.0], [9.064553, 6.908116, 8.555742], [7.251642, 7.117453, 10.111484], [4.350986, 5.861432, 7.0], [6.163896, 5.652095, 8.555742], [4.350986, 5.861432, 10.111484], [15.228448, 4.605411, 7.0], [3.263239, 4.396074, 8.555742], [15.228448, 4.605411, 10.111484], [10.514882, 11.513527, 7.0], [12.327792, 11.30419, 8.555742], [10.514882, 11.513527, 10.111484], [7.614225, 10.257506, 7.0], [9.427135, 10.048169, 8.555742], [7.614225, 10.257506, 10.111484], [18.491687, 9.001485, 7.0], [6.526479, 8.792148, 8.555742], [18.491687, 9.001485, 10.111484], [16.384473, 8.1248, 16.412792], [17.53265, 10.1135, 15.008138], [15.236297, 10.1135, 13.603484], [12.939943, 6.1361, 16.412792], [14.08812, 8.1248, 15.008138], [11.791767, 8.1248, 13.603484], [12.939943, 2.1587, 16.412792], [14.088119, 4.1474, 15.008138], [11.791766, 4.1474, 13.603484], [9.495414, 8.1248, 16.412792], [10.64359, 10.1135, 15.008138], [8.347237, 10.1135, 13.603484], [9.495413, 4.1474, 16.412792], [10.64359, 6.1361, 15.008138], [8.347237, 6.1361, 13.603484], [9.495413, 0.17, 16.412792], [10.643589, 2.1587, 15.008138], [8.347236, 2.1587, 13.603484], [6.050884, 6.1361, 16.412792], [7.199061, 8.1248, 15.008138], [4.902707, 8.1248, 13.603484], [6.050883, 2.1587, 16.412792], [7.19906, 4.1474, 15.008138], [4.902707, 4.1474, 13.603484], [12.939944, 10.1135, 16.412792], [7.199059, 0.17, 15.008138], [4.902706, 0.17, 13.603484], [2.606354, 4.1474, 16.412792], [3.754531, 6.1361, 15.008138], [15.236296, 6.1361, 13.603484], [2.606353, 0.17, 16.412792], [3.75453, 2.1587, 15.008138], [1.458177, 2.1587, 13.603484], [6.050884, 10.1135, 16.412792], [0.31, 0.17, 15.008138], [11.791766, 0.17, 13.603484]]}, "relaxed": {"symbols": ["S", "Mo", "S", "S", "Mo", "S", "S", "Mo", "S", "S", "Mo", "S", "S", "Mo", "S", "S", "Mo", "S", "S", "Mo", "S", "S", "Mo", "S", "S", "Mo", "S", "S", "Mo", "S", "S", "Mo", "S", "S", "Mo", "S", "S", "Mo", "S", "S", "Mo", "S", "S", "Mo", "S", "S", "Mo", "S", "S", "Mo", "S", "S", "Mo", "S", "S", "Mo", "S", "Te", "Pt", "Te", "Te", "Pt", "Te", "Te", "Pt", "Te", "Te", "Pt", "Te", "Te", "Pt", "Te", "Te", "Pt", "Te", "Te", "Pt", "Te", "Te", "Pt", "Te", "Te", "Pt", "Te", "Te", "Pt", "Te", "Te", "Pt", "Te", "Te", "Pt", "Te"], "cell": [[13.778119, 0.0, 0.0], [6.889061, 11.9322, 0.0], [0.0, 0.0, 23.489912]], "positions": [[12.331917, 3.35808, 7.016128], [14.144074, 3.136402, 8.576094], [12.334949, 3.335993, 10.134871], [9.421873, 2.100288, 7.018843], [11.243237, 1.885663, 8.564224], [9.44336, 2.09124, 10.138981], [6.523277, 0.839338, 7.032703], [8.34137, 0.631446, 8.582755], [6.533579, 0.838088, 10.156132], [15.587858, 7.742552, 7.030522], [17.402453, 7.537307, 8.587348], [15.593452, 7.749015, 10.154941], [12.689854, 6.493973, 7.034016], [14.503369, 6.279486, 8.595145], [12.690234, 6.486466, 10.159758], [9.789374, 5.235705, 7.032025], [11.604997, 5.023287, 8.589568], [9.79367, 5.23061, 10.156067], [6.88751, 3.977794, 7.035149], [8.703533, 3.768975, 8.591477], [6.892531, 3.977906, 10.160866], [3.993253, 2.722677, 7.032731], [5.802273, 2.512082, 8.597654], [3.984397, 2.7135, 10.156138], [1.096825, 1.467009, 7.011479], [2.901052, 1.252528, 8.583479], [1.080045, 1.450122, 10.128229], [11.963352, 0.212496, 7.0], [-0.000874, -0.002258, 8.556749], [11.9701, 0.211032, 10.112181], [15.944573, 10.886581, 7.018834], [17.765953, 10.680087, 8.562813], [15.966341, 10.894643, 10.137942], [13.052831, 9.630252, 7.034134], [14.867118, 9.422443, 8.590347], [13.057267, 9.633389, 10.160255], [10.154773, 8.369034, 7.0324], [11.965078, 8.165234, 8.598214], [10.145213, 8.375887, 10.155773], [7.251298, 7.109955, 7.028736], [9.062659, 6.907306, 8.594127], [7.243982, 7.126446, 10.15094], [4.351164, 5.858005, 7.033208], [6.162443, 5.651674, 8.596244], [4.34861, 5.865645, 10.157817], [15.233093, 4.609929, 7.028968], [3.263888, 4.394384, 8.595276], [15.225436, 4.595214, 10.151861], [10.518825, 11.510083, 7.027713], [12.327292, 11.304592, 8.595342], [10.504036, 11.509645, 10.149987], [7.616055, 10.249023, 7.010282], [9.422817, 10.04578, 8.583061], [7.598637, 10.26167, 10.127037], [18.48715, 8.995874, 7.014137], [6.521501, 8.791527, 8.574051], [18.488651, 9.017683, 10.131739], [16.382903, 8.120411, 16.487735], [17.529826, 10.108959, 15.088702], [15.228341, 10.104224, 13.695759], [12.937499, 6.136785, 16.489884], [14.086097, 8.12268, 15.090096], [11.794474, 8.125403, 13.689873], [12.938648, 2.160274, 16.484578], [14.086971, 4.150743, 15.089072], [11.784881, 4.159037, 13.69726], [9.496663, 8.12797, 16.488874], [10.648141, 10.113786, 15.089855], [8.360174, 10.11095, 13.700919], [9.493046, 4.151502, 16.487062], [10.641856, 6.139106, 15.089724], [8.348394, 6.135509, 13.690742], [9.495534, 0.169069, 16.485307], [10.638873, 2.161719, 15.088646], [8.336518, 2.160992, 13.694215], [6.049883, 6.136344, 16.486471], [7.200903, 8.122739, 15.08884], [4.904021, 8.111952, 13.697934], [6.053286, 2.158921, 16.486941], [7.197039, 4.148728, 15.08897], [4.904295, 4.147438, 13.687905], [12.943399, 10.112422, 16.489912], [7.197809, 0.169196, 15.089107], [4.908513, 0.171156, 13.691347], [2.605497, 4.145833, 16.486896], [3.753455, 6.132616, 15.08922], [15.233976, 6.136744, 13.691039], [2.610547, 0.170758, 16.486277], [3.757968, 2.160161, 15.089122], [1.465036, 2.168898, 13.700091], [6.051549, 10.112914, 16.484121], [0.312815, 0.171266, 15.088153], [11.787273, 0.169227, 13.709226]]}}, "notes_on_the_results": {"warnings": ["One barrier is too near zero for this method to settle the type of alignment."]}, "run_times": ["r²SCAN+rVV10 relaxation of a free sheet in VASP, on 10×10 k-points (3 atoms): 214 s on 16 vCPUs (AMD EPYC).", "r²SCAN and HSE06 bands of a free sheet in VASP, on 18×18 k-points (3 atoms): 207 s on 16 vCPUs (AMD EPYC).", "r²SCAN bands of a free sheet with spin–orbit coupling in VASP, on 36×36 k-points (3 atoms): 238 s on 16 vCPUs (AMD EPYC).", "r²SCAN+rVV10 relaxation of a free sheet in VASP, on 8×8 k-points (3 atoms): 242 s on 16 vCPUs (AMD EPYC).", "r²SCAN and HSE06 bands of a free sheet in VASP, on 12×12 k-points (3 atoms): 158 s on 16 vCPUs (Intel Xeon).", "r²SCAN bands of a free sheet with spin–orbit coupling in VASP, on 24×24 k-points (3 atoms): 163 s on 16 vCPUs (Intel Xeon).", "r²SCAN+rVV10 search for the stack's spacing in VASP, on 2×2 k-points (93 atoms): 2,204 s on 60 vCPUs (Intel Xeon).", "r²SCAN+rVV10 relaxation of the stack in VASP, on 2×2 k-points (93 atoms): 2,977 s on 60 vCPUs (Intel Xeon).", "r²SCAN+rVV10 energy and dipole of the stack in VASP, on 2×2 k-points (93 atoms): 1,536 s on 60 vCPUs (Intel Xeon).", "r²SCAN+rVV10 energy and dipole of the stack's lower sheet in VASP, on 2×2 k-points (57 atoms): 795 s on 60 vCPUs (Intel Xeon).", "r²SCAN+rVV10 energy and dipole of the stack's upper sheet in VASP, on 2×2 k-points (36 atoms): 241 s on 60 vCPUs (Intel Xeon)."]}